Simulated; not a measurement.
{"film": "amorphous InGaZnO₄", "defect": "an oxygen vacancy", "method": "Plane-wave PAW DFT in VASP 6.6.1, with the potentials In_d, Ga_d_GW, Zn, O and H, at 450 eV, in a periodic amorphous cell of about 72 metal atoms, made self-consistent at the one k-point (¼, ¼, ¼). Each run begins with a rough one in PBEsol, which in a charged cell gives a BRMIX warning, as it starts from neutral atoms. Every run is a single point at a structure that r²SCAN relaxed in our DFT code, in a cell that a learned potential had quenched. A defect's structure is a minimum from a search about one site. It needn't be the lowest there, nor its charge the stable one. The cell has one defect for about 100 O, and a uniform background cancels any charge. Its O are matched to the perfect film's by the least movement, which also names any vacant site, and a distance from the defect is from the nearest of that site and its H. r²SCAN and LAK are meta-GGAs, and HSE06 is a screened hybrid. A hyperfine coupling, as ESR or ENDOR sees it, is between the cell's one unpaired electron and a nucleus, with the atoms at rest, scalar relativity and no spin–orbit coupling. It has an isotropic (Fermi contact) part and a dipolar one, and its principal values include both. The core's polarisation is included for O, and left out for the metals. The nuclear g-factors are 5.586 for ¹H, −0.758 for ¹⁷O, 1.231 for ¹¹⁵In, 1.344 for ⁶⁹Ga and 0.350 for ⁶⁷Zn, from PySCF's table. An atom's spin is that within its own sphere, so the atoms' spins add up to less than one, and H's small sphere holds only about 37% of a neutral H atom's. The spread is the share of the atoms over which the spin lies, by the participation ratio of their spins' sizes. The pattern's standard deviation is that in field of all the ESR lines together, resolved splittings included, from the couplings of all the cell's In, Ga and H, taken as those isotopes, over all directions, at a g of 2 and in a much greater field. It isn't one line's width, and where one nucleus gives most of it, ESR may see separate lines. In, Ga and Zn count as bonded to O within 2.65, 2.35 and 2.5 Å, and to H within 2.45, 2.2 and 2.25, and H to O within 1.3.", "film's_making": "The film is modelled by 8 cubic, periodic and stoichiometric cells of 168 atoms, with no surface and no hydrogen of their own. A learned potential cooled each from a melt, at 10 K/ps from 1,900 to 700 K, at no pressure. r²SCAN relaxed the cells to zero pressure, though a cube keeps a shear stress of about 1 GPa, and aged them: it put a vacancy (neutral, and +2) or a proton at each O, or a hydride beside each metal atom, relaxed, undid that and relaxed again, and kept any form that was over 0.04 eV lower with no O–O or metal–metal bond. A wider search can still find lower ones. A sputtered or ALD film isn't made so, and its structure may differ.", "known_errors": "Such a form is almost never the stable one, and many sites have none. Of about 2,100, 99% lay over the mean of the two neighbouring charges in HSE06, and a neutral H atom by 1.7 to 3.2 eV. In eight small radicals in r²SCAN, each element's largest principal values were on average within 3% of those of PySCF with all electrons. In another, whose spin lies in a p orbital of O, r²SCAN's isotropic part there was 50% too large, and HSE06's 4%. At a Zn with spin in its d shell, the core's term that is left out can exceed the isotropic coupling. In six defects' cells in r²SCAN, four k-points moved the largest isotropic coupling by at most 3%, though in three the gap closed, so a larger cell, which wasn't tried, might not hold the electron so. LAK's and HSE06's values are at r²SCAN's structure, and would differ at their own. No second code has repeated a film.", "lab_check": "Against the largest principal values at ten nuclei, of interstitial Zn in ZnSe, H in CaF₂, muonium in MgO and the radicals ZnH, GaO and InO, HSE06's median miss was 5%, with eight within 30%, which passes our bars of 15% and three quarters. r²SCAN's was 5%, and LAK's 6%. But the only Ga and In among them, in GaO and InO, were 46 and 68% too small in HSE06, 30 and 44% in r²SCAN, and 10 and 12% in LAK. We found no measured coupling of a vacancy, or in a film.", "series": "Hyperfine couplings: oxygen vacancies in amorphous InGaZnO₄", "cell": {"name": "cell 3, site 113", "atoms_with_no_defect": "In24 Ga24 Zn24 O96", "side_Å": 12.92, "film's_density_g/cm³": 5.84}, "charge": "+1", "metals_about_the_vacant_site_in_the_perfect_film": "InGa2", "atoms_within_4_Å_of_the_defect_or_described_below,_by_their_numbers_in_this_cell,_xyz_in_Å": "the vacant site: 0.00 0.00 0.00; Ga 46: -2.04 -0.45 0.73; O 146: -1.78 1.49 0.04; In 7: 0.47 0.02 2.28; O 132: 1.33 -1.67 1.57; Ga 40: 1.56 -2.45 -0.13; In 16: -0.16 2.92 0.37; O 113: -2.57 -1.17 -0.96; O 92: -0.09 -3.00 -0.55; O 102: 0.11 2.10 2.35; O 154: 2.82 -1.46 -0.91; O 73: 1.88 2.76 -0.12; Zn 58: -1.42 -2.67 -1.87; O 134: -2.74 0.46 2.26; O 85: 2.54 0.98 -2.48; O 129: -2.55 -2.32 1.40; O 107: -1.90 1.35 -2.93; Zn 65: 1.66 2.72 -2.16; O 97: -0.16 3.50 -1.73; Zn 51: -3.09 -0.19 -2.50; Ga 41: 2.38 -2.94 2.42; Ga 33: -3.40 2.49 0.04", "electrons": "one more than O²⁻, OH⁻, H⁻ and H₂ need", "spin's_spread": {"r²SCAN": 0.052, "LAK": 0.053, "HSE06": 0.047}, "atom_with_the_most_spin_in_its_sphere": {"r²SCAN": "Ga 46", "LAK": "Ga 46", "HSE06": "Ga 46"}, "nuclei,_which_are_any_H_and_the_atoms_with_the_most_spin_or_contact_density": [{"nucleus": "⁶⁹Ga of atom 46", "neighbours": "O at 1.91, 1.92, 2.04 and 2.08 Å; nearest metal In at 2.99 Å", "from_the_defect_Å": 2.21, "in_the_perfect_film": "O at 1.81, 1.83, 1.84 and 1.93 Å; nearest metal Ga at 3.15 Å", "moved_from_there_Å": 1.97, "spin_in_s,_p_and_d": {"r²SCAN": "0.064 0.065 0.012", "LAK": "0.063 0.064 0.012", "HSE06": "0.067 0.067 0.013"}, "isotropic_coupling_MHz": {"r²SCAN": 1231, "LAK": 1227, "HSE06": 1265}, "principal_values_MHz": {"r²SCAN": [1184, 1187, 1323], "LAK": [1175, 1179, 1327], "HSE06": [1216, 1219, 1360]}}, {"nucleus": "¹¹⁵In of atom 7", "neighbours": "O at 2.03, 2.08, 2.11 and 2.21 Å; nearest metal Ga at 2.95 Å", "from_the_defect_Å": 2.33, "in_the_perfect_film": "O at 2.07, 2.12, 2.12, 2.21 and 2.24 Å; nearest metal Ga at 3.03 Å", "moved_from_there_Å": 0.66, "spin_in_s,_p_and_d": {"r²SCAN": "0.057 0.053 0.017", "LAK": "0.059 0.057 0.016", "HSE06": "0.068 0.055 0.019"}, "isotropic_coupling_MHz": {"r²SCAN": 1739, "LAK": 1706, "HSE06": 1878}, "principal_values_MHz": {"r²SCAN": [1671, 1684, 1861], "LAK": [1635, 1646, 1838], "HSE06": [1804, 1816, 2012]}}, {"nucleus": "¹⁷O of atom 132", "neighbours_(and_how_many_O_each_metal_has)": "Ga at 1.85 Å (4 O), Ga at 1.89 Å (4 O), In at 2.03 Å (4 O)", "from_the_defect_Å": 2.65, "in_the_perfect_film": "Ga at 1.84 Å (4 O), Ga at 1.87 Å (4 O), In at 2.12 Å (5 O)", "moved_from_there_Å": 0.33, "spin_in_s,_p_and_d": {"r²SCAN": "0.009 0.052 0.000", "LAK": "0.009 0.057 0.000", "HSE06": "0.010 0.051 0.000"}, "isotropic_coupling_MHz": {"r²SCAN": -83, "LAK": -86, "HSE06": -86}, "principal_values_MHz": {"r²SCAN": [-73, -73, -104], "LAK": [-76, -76, -106], "HSE06": [-76, -76, -107]}}, {"nucleus": "¹⁷O of atom 102", "neighbours_(and_how_many_O_each_metal_has)": "Zn at 2.04 Å (4 O), In at 2.11 Å (4 O), In at 2.16 Å (5 O), In at 2.22 Å (6 O)", "from_the_defect_Å": 3.15, "in_the_perfect_film": "Zn at 2.04 Å (4 O), In at 2.12 Å (5 O), In at 2.13 Å (5 O), In at 2.20 Å (6 O)", "moved_from_there_Å": 0.04, "spin_in_s,_p_and_d": {"r²SCAN": "0.005 0.053 0.000", "LAK": "0.005 0.055 0.000", "HSE06": "0.005 0.053 0.000"}, "isotropic_coupling_MHz": {"r²SCAN": -43.6, "LAK": -44.2, "HSE06": -45.5}, "principal_values_MHz": {"r²SCAN": [-33.0, -33.2, -64.5], "LAK": [-33.9, -34.2, -64.4], "HSE06": [-34.7, -34.9, -67.0]}}, {"nucleus": "⁶⁹Ga of atom 41", "neighbours": "O at 1.84, 1.85, 1.87 and 1.93 Å; nearest metal Ga at 2.72 Å", "from_the_defect_Å": 4.49, "in_the_perfect_film": "O at 1.84, 1.84, 1.90 and 1.90 Å; nearest metal Ga at 2.95 Å", "moved_from_there_Å": 0.11, "spin_in_s,_p_and_d": {"r²SCAN": "0.004 0.004 0.001", "LAK": "0.004 0.004 0.001", "HSE06": "0.003 0.004 0.001"}, "isotropic_coupling_MHz": {"r²SCAN": 73.5, "LAK": 68.7, "HSE06": 64.2}, "principal_values_MHz": {"r²SCAN": [70.1, 70.4, 80.0], "LAK": [64.9, 65.3, 75.9], "HSE06": [60.8, 61.1, 70.9]}}, {"nucleus": "⁶⁹Ga of atom 33", "neighbours": "O at 1.82, 1.85, 1.87 and 1.91 Å; nearest metal Ga at 3.04 Å", "from_the_defect_Å": 4.22, "in_the_perfect_film": "O at 1.80, 1.84, 1.87 and 1.88 Å; nearest metal Ga at 2.99 Å", "moved_from_there_Å": 0.28, "spin_in_s,_p_and_d": {"r²SCAN": "0.003 0.003 0.001", "LAK": "0.003 0.004 0.001", "HSE06": "0.003 0.003 0.001"}, "isotropic_coupling_MHz": {"r²SCAN": 57.0, "LAK": 54.4, "HSE06": 47.4}, "principal_values_MHz": {"r²SCAN": [54.0, 54.3, 62.9], "LAK": [51.0, 51.3, 61.0], "HSE06": [44.5, 44.7, 53.0]}}], "ESR_pattern's_standard_deviation_mT": {"whole": {"r²SCAN": 185.6, "LAK": 182.2, "HSE06": 199.6}, "without_the_nucleus_that_adds_most": {"r²SCAN": 50.2, "LAK": 49.6, "HSE06": 51.2}}, "run_times": ["r²SCAN single point with spin, and hyperfine couplings, in VASP (167 atoms): 2,911 s on 16 vCPUs (AMD EPYC).", "LAK single point with spin, and hyperfine couplings, in VASP (167 atoms): 2,529 s on 16 vCPUs (AMD EPYC).", "HSE06 single point with spin, and hyperfine couplings, in VASP (167 atoms): 3,535 s on 32 vCPUs (AMD EPYC)."]}